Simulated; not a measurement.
{"formula": "Zr2AsSe6", "space_group": "C2/m", "property": "relaxed structure and formation energy", "method": {"name": "r²SCAN+rVV10", "program": "dft", "known_error": "On layered crystals in our tests, it missed measured formation enthalpies by 0.08 eV per atom and volumes by 1.9% on average. Its competing phases and elements may have used any of our builds. Put on one zero, their energies agreed within 0.13 meV per atom in nine of ten, but about one magnetic run in fifty ended in another state."}, "notes": ["The hull is built from a list of measured and predicted phases of these elements, in the same method. Most of those were relaxed by a learned potential and then loosely by DFT, which in a few left the potential's cell as it was.", "In our tests the cohesive energies of 22 transition metals missed by 0.4 eV per atom on average, and a compound carries its elements' errors in proportion.", "The states at the Fermi level are averaged over about 0.1 eV.", "A label such as Se1 counts that element's sites, in the structure's order.", "The formation energy is relative to ω-Zr (lower in r²SCAN+rVV10 than its usual form), grey As and trigonal Se.", "Our list of phases has no other structure of this formula, so none was compared."], "values": {"formation_energy_eV_per_atom": -0.997, "energy_above_hull_meV_per_atom": 108, "cohesive_energy_eV_per_atom": 4.47, "band_gap_eV": 0.0, "states_at_fermi_level_per_eV_per_atom": 0.44, "unenhanced_sommerfeld_coefficient_mJ_per_K2_per_mol_of_atoms": 1.03, "density_g_per_cm3": 5.31, "volume_Å3_per_atom": 25.43, "magnetic_order": "none", "dimensions_of_bonding": 2, "is_polar": false, "nearest_neighbours_Å": {"As–Se": 2.65, "Zr–Se": 2.66}, "neighbours": {"Zr": "6 Se (2 at 2.66, 2 at 2.69 and 2 at 2.70 Å) [ZrSe₆ octahedron]", "As": "6 Se at 2.65 Å [AsSe₆ octahedron]", "Se1": "1 As at 2.65 Å and 2 Zr at 2.66 Å", "Se2": "3 Zr (2 at 2.69 and 1 at 2.70 Å)", "Se3": "2 As at 2.65 Å and 1 Zr at 2.70 Å"}, "shortest_distances_of_other_pairs_Å": {"Zr–Zr": 3.7}, "lowest_mixture_of_other_formulas": [{"formula": "ZrSe3", "space_group": "P2_1/m", "share_of_atoms": 0.889, "formation_energy_eV_per_atom": -1.243, "structure_is_from": "the Materials Project"}, {"formula": "As", "share_of_atoms": 0.111}], "energy_above_that_mixture_meV_per_atom": 108}, "structure": {"cell": {"a": 16.984, "b": 3.701, "c": 7.485, "beta": 103.37}, "sites": [["Zr", "4i", 0.3335, 0, 0.6618], ["As", "2a", 0, 0, 0], ["Se", "4i", 0.1606, 0, 0.0793], ["Se", "4i", 0.1705, 0, 0.6007], ["Se", "4i", 0.4969, 0, 0.7455]], "relaxed_in": "r²SCAN+rVV10", "before_relaxation": {"source": "a guess, made by putting other elements into a known structure and scaling its cell", "space_group": "C2/m", "cell": {"a": 18.083, "b": 3.669, "c": 8.13, "beta": 109.37}, "sites": [["Zr", "4i", 0.3284, 0, 0.6512], ["As", "2a", 0, 0, 0], ["Se", "4i", 0.1653, 0, 0.1136], ["Se", "4i", 0.1772, 0, 0.5839], ["Se", "4i", 0.4809, 0, 0.7281]]}}, "notes_on_the_results": {"notes": ["DFT reaches this structure both by itself and after a learned potential has taken the relaxation's first steps. No distortion of lower symmetry was looked for, except any that an order of spins or orbitals brings, so the crystal may be unstable against one.", "Through its 6 Se, Zr shares edges with 4 Zr and 2 As. Through its 6 Se, As shares edges with 4 Zr and 2 As.", "The strongest bonds, judged by their lengths, form layers, and the shortest contact between those is Se–Se at 3.62 Å.", "No lower state came from starting with parallel or opposed spins."]}, "run_times": {"relaxation_and_ground_state": ["The learned potential PET-MAD, first guess at the structure, which DFT may not use (9 atoms): 13 s on 4 vCPUs (AMD EPYC).", "r²SCAN+rVV10 single point, 4 runs (9 atoms): from 10 s (160 k-points, light settings) to 17 s (36 k-points, spin-polarised) on 4 vCPUs (AMD EPYC), summing to 57 s.", "r²SCAN+rVV10 single point, 8 runs (spin-polarised, light settings): from 8 s (9 atoms, 160 k-points) to 28 s (18 atoms, 80 k-points) on 16 vCPUs (AMD EPYC), summing to 2.1 min.", "r²SCAN+rVV10 relaxation, 4 runs (9 atoms): from 13 s (64 k-points, 8 steps) to 24 s (160 k-points, 9 steps) on 16 vCPUs (AMD EPYC), summing to 70 s.", "r²SCAN+rVV10 single point with band energies (9 atoms, 240 k-points, bands at 282 k-points): 12 s on 16 vCPUs (AMD EPYC).", "Together these used 60 vCPU-minutes."]}}